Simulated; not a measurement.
{"formula": "RbCoNp2S4", "space_group": "Cmcm", "property": "magnetic ground state among collinear orders", "method": {"name": "r²SCAN", "program": "dft", "known_error": "On compounds of Ce, Yb and the actinides in our tests, it told rightly whether a magnet has a net moment or is an antiferromagnet in 29 of 41, and gave moments to 30 of 43 that have no magnetic order."}, "notes": ["The moments are spins alone, and a site's is that within a sphere whose radius is about 0.4 of its atom's shortest bond.", "A label such as S1 counts that element's sites, in the structure's order.", "The values with spin–orbit coupling rest on a further run, with no atom moved and the spins started along c. All the others leave it out. A small change in an actinide's spin doesn't show that the coupling matters little.", "The polarisation is averaged over about 0.1 eV.", "A partly filled 5f shell has several states in r²SCAN, and a calculation can end in one that is up to 0.1 eV per atom above the lowest, with another gap and another ranking of the magnetic orders. In our tests, r²SCAN's volumes for metals with moments on uranium, plutonium or americium ran from 6% too small to 15% too large.", "The moments on neptunium are the spins alone, without the orbital moment, which opposes the spin and is usually as large or larger. The real moments on neptunium, and their order, may be quite different, and in many such metals they vanish.", "The fillings of the 5f orbitals in these states weren't compared, so some of the difference between them may not be a coupling of the spins.", "Without a U, r²SCAN can turn an insulating sulfide or selenide with moments into a metal, as r²SCAN did GaV₄S₈ in our tests, though most such metals had no gap in HSE06 either.", "r²SCAN can give a metal moments that are too large, or that the real one lacks, and can choose the wrong order.", "r²SCAN puts the magnetic metals Cr, Fe and Co too low in energy beside many of their compounds, so this crystal's energy above the hull may be too high."], "caution": "Some of these results are doubtful; see the notes after them.", "values": {"magnetic_order": "ferrimagnetic", "kind_of_order_is_decided_in_this_method": false, "net_moment_μB_per_formula_unit": 6.0, "magnetisation_T": 0.36, "site_moments_μB": {"Co": -1.83, "Np": 3.61, "S1": -0.05, "S2": -0.08, "S3": -0.05}, "spin_polarisation_at_fermi_level_percent": 100, "whole_band_gap_of_the_insulating_spin_eV": 1.25, "with_spin_orbit": {"sizes_of_spin_moments_μB": {"Co": 1.81, "Np": 3.46}, "net_spin_moment_μB_per_formula_unit": 5.75}, "without_it_on_the_same_k_points": {"sizes_of_spin_moments_μB": {"Co": 1.83, "Np": 3.61}, "net_spin_moment_μB_per_formula_unit": 6.0}, "list_of_orders_from_another_structure_or_filling": [{"order": "spins opposed in all of the Co–Np pairs at 3.37 Å, none of the Np–Np pairs at 4.09 Å, all at 4.14 Å, none of the Co–Np pairs at 5.16 Å, none of the Np–Np pairs at 5.32 Å and none at 5.78 Å", "energy_meV_per_magnetic_atom": -35}, {"order": "spins opposed in all of the Co–Np pairs at 3.37 Å, 1/3 of the Np–Np pairs at 4.09 Å, none at 4.14 Å, all of the Co–Np pairs at 5.16 Å, none of the Np–Np pairs at 5.32 Å and all at 5.78 Å", "energy_meV_per_magnetic_atom": -32}, {"order": "spins opposed in 3/4 of the Co–Np pairs at 3.37 Å, 1/6 of the Np–Np pairs at 4.09 Å, half at 4.14 Å, 3/4 of the Co–Np pairs at 5.16 Å, half of the Np–Np pairs at 5.32 Å and half at 5.78 Å", "energy_meV_per_magnetic_atom": -26}, {"order": "parallel spins", "energy_meV_per_magnetic_atom": 0}, {"order": "the ground state's order (spins opposed in all of the Co–Np pairs at 3.37 Å, none of the Np–Np pairs at 4.09 Å, none at 4.14 Å, all of the Co–Np pairs at 5.16 Å, none of the Np–Np pairs at 5.32 Å and none at 5.78 Å)", "energy_meV_per_magnetic_atom": 100}]}, "structure": {"cell": {"a": 4.034, "b": 14.078, "c": 13.796}, "sites": [["Rb", "4c", 0, 0.1054, 0.25], ["Co", "4c", 0, 0.8378, 0.25], ["Np", "8f", 0, 0.3655, 0.0574], ["S", "4a", 0, 0, 0], ["S", "4c", 0, 0.42, 0.25], ["S", "8f", 0, 0.2594, 0.6138]], "relaxed_in": "r²SCAN", "starting_structure": "a calculated one from the Alexandria database"}, "ground_state": {"method": "r²SCAN", "program": "dft", "energy_above_hull_meV_per_atom": 31}, "notes_on_the_results": {"notes": ["By their coarse meshes of k-points, the list's energies can be several meV off.", "The runs in the list of orders had another structure, spin state or filling of the orbitals than the ground state, so their energies don't measure the coupling of its spins.", "The magnetic order is undecided, since the runs disagree on how the lowest states rank. One of them has a net moment of 8.0 μB per formula unit, and the values are for another. Spins are opposed in all of the Co–Np pairs at 3.36 Å and in none of the Co–Co pairs at 4.03 Å. The pairs that S bridges at over 140° are Co–S–Np at 5.12 Å (176°), all opposed; and Np–S–Np at 5.31 Å (148°) and 5.75 Å (180°), all parallel.", "This is the lowest state found from 27 collinear starts. The list's distances and energies, per Co or Np atom, are from rougher runs with fewer k-points, on the structure relaxed from parallel spins. With the two compared states relaxed and with the full k-points, this state lies 49 meV per Co or Np atom below parallel spins. The order that is lowest in the list ends 2.7 meV per Co or Np atom above this one. The list leaves out further states, from −23 up.", "This order ends lower than in the list, after a relaxation that strains the crystal by up to 1.5% and shifts atoms by up to 0.11 Å.", "It is a half-metal, with its gap in the minority spin. DFT can miss strong correlation in the 5f bands of neptunium, so the real states at the Fermi level may be quite different."]}}